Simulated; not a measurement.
{"formula": "SnH5C2PO3", "space_group": "Cc", "property": "one free layer's structure and bands, and the energy to peel it off the crystal", "method": {"name": "r²SCAN+rVV10, with HSE06 for the gap that is marked so", "program": "dft", "known_error": "In our tests its exfoliation energies lay within the wide scatter of measurements for three crystals and 35% under the one measurement for a fourth, the gaps of 11 monolayers were on average a fifth narrower than tunnelling spectra give on a substrate (which itself narrows them), and the ionisation energies of three dichalcogenides were within 0.15 eV of the usual values on a substrate, so that with the narrow gaps their affinities came out 0.4 to 0.6 eV too large, while wide-gap BN's ionisation energy was 1.5 eV too small. Those tests were all without HSE06."}, "notes": ["Here k is in the reciprocal vectors of the layer's cell.", "The layer's other figures leave out spin–orbit coupling.", "The shortest contact between the crystal's layers is H–H.", "The layer was relaxed with about 14 Å of vacuum between its images, keeping its symmetry, and wasn't tested for distortions or unstable vibrations. Its cell is converged to about 0.3% by its stress, with any steps made between relaxations in fixed cells.", "The space group and the ground state are the bulk crystal's, as are the sizes of the errors in the later notes, though their warnings about the method hold for the layer too.", "The remaining notes are on the crystal's structure and ground state.", "The gap in r²SCAN+rVV10 is typically 20 to 30% too narrow, by our tests."], "caution": "Some of these results are doubtful; see the notes after them.", "structure": {"free_layer": {"layer_group_in_its_standard_setting": "p11a", "cell": {"a": 4.623, "b": 6.384, "gamma": 99.67}, "columns": ["element", "x", "y", "height_Å"], "atoms": [["Sn", 0.0037, 0.9901, -1.293], ["Sn", 0.0037, 0.4901, 1.293], ["H", 0.2685, 0.5246, -4.698], ["H", 0.4158, 0.2934, -4.323], ["H", 0.0878, 0.3382, -3.547], ["H", 0.6947, 0.6158, -3.152], ["H", 0.3709, 0.6557, -2.335], ["H", 0.3709, 0.1557, 2.335], ["H", 0.6947, 0.1158, 3.152], ["H", 0.0878, 0.8382, 3.547], ["H", 0.4158, 0.7934, 4.323], ["H", 0.2685, 0.0246, 4.698], ["C", 0.303, 0.415, -3.899], ["C", 0.4834, 0.5342, -2.773], ["C", 0.4834, 0.0342, 2.773], ["C", 0.303, 0.915, 3.899], ["P", 0.5672, 0.3682, -1.423], ["P", 0.5672, 0.8682, 1.423], ["O", 0.701, 0.1872, -2.042], ["O", 0.2809, 0.2784, -0.662], ["O", 0.7767, 0.515, -0.507], ["O", 0.7767, 0.015, 0.507], ["O", 0.2809, 0.7784, 0.662], ["O", 0.701, 0.6872, 2.042]], "relaxed_in": "r²SCAN+rVV10"}, "bulk_crystal": {"cell": {"a": 4.597, "b": 18.291, "c": 6.396, "beta": 99.19}, "sites": [["Sn", "4a", 0, 0.0707, 0], ["H", "4a", 0.0702, 0.2632, 0.188], ["H", "4a", 0.1562, 0.3739, 0.8399], ["H", "4a", 0.2418, 0.2433, 0.9662], ["H", "4a", 0.3222, 0.1696, 0.366], ["H", "4a", 0.411, 0.3044, 0.1615], ["C", "4a", 0.0313, 0.3497, 0.9548], ["C", "4a", 0.1988, 0.2866, 0.0749], ["P", "4a", 0.4401, 0.0774, 0.621], ["O", "4a", 0.2245, 0.4647, 0.2136], ["O", "4a", 0.231, 0.0273, 0.4747], ["O", "4a", 0.3017, 0.1122, 0.7995]], "relaxed_in": "r²SCAN+rVV10", "starting_structure": "a measured one from the Crystallography Open Database"}}, "values": {"exfoliation_energy_meV_per_Å2": 12.1, "exfoliation_energy_meV_per_atom": 15, "layer_band_gap_eV": 4.41, "layer_gap_is_direct": null, "layer_least_direct_gap_eV": 4.48, "layer_least_direct_gap_at": "k = (0.5, 0)", "layer_band_gap_hse06_eV": 5.13, "layer_band_gap_with_spin_orbit_eV": 4.38, "layer_ionisation_energy_eV": 5.68, "layer_electron_affinity_eV": 1.27, "layer_magnetic_order": "none", "layer_thickness_between_outermost_nuclei_Å": 9.4, "layer_strain_when_freed_percent": {"least": -0.4, "greatest": 0.7}, "layer_spacing_in_the_crystal_Å": 9.15, "shortest_contact_between_layers_Å": 2.27}, "ground_state": {"method": "r²SCAN+rVV10", "program": "dft", "energy_above_hull_meV_per_atom": 17, "magnetic_order": "none"}, "notes_on_the_results": {"notes": ["The layer's gap comes out indirect, with its valence top at a point near k = (0.08, 0.35) and its conduction bottom at k = (0.5, 0), but by under 0.1 eV, too little for the method to settle.", "In HSE06, by the DFT code, at the same positions and without spin–orbit coupling, the layer's gap is 5.13 eV, direct or nearly so. The crystal's gap in HSE06 is 5.08 eV.", "In the DFT code's r²SCAN+rVV10, the layer's gap is 4.38 eV with spin–orbit coupling and 4.41 eV without."]}, "run_times": {"this_property": ["r²SCAN+rVV10 single point, 4 runs (24 atoms): from 9 s (20 k-points, cell with vacuum) to 11 s (60 k-points) on 16 vCPUs (AMD EPYC), summing to 40 s.", "r²SCAN+rVV10 single point, 2 runs (24 atoms, cell with vacuum): 23 s (12 k-points) and 29 s (20 k-points) on 4 vCPUs (AMD EPYC).", "r²SCAN+rVV10 relaxation in a fixed cell, 5 runs (24 atoms, 20 k-points, cell with vacuum): from 16 s (7 steps) to 22 s (8 steps) on 16 vCPUs (AMD EPYC), summing to 96 s.", "r²SCAN+rVV10 single point with band energies, 6 runs (24 atoms, 20 k-points, cell with vacuum): from 16 s (bands at 22 k-points) to 35 s (bands at 79 k-points) on 16 vCPUs (AMD EPYC), summing to 2.5 min.", "HSE06 single point with band energies (24 atoms, 12 k-points, bands at 5 k-points, cell with vacuum): 20 s on 32 vCPUs (AMD EPYC).", "HSE06 single point with band energies (24 atoms, 36 k-points, bands at 2 k-points): 51 s on 16 vCPUs (AMD EPYC).", "r²SCAN+rVV10+SOC single point with band energies (24 atoms, 12 k-points, bands at 15 k-points, cell with vacuum): 37 s on 16 vCPUs (AMD EPYC).", "Together these used 1.9 vCPU-hours."]}}